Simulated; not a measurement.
{"step": "Ir(C2H4)F5* → IrF5* + C2H4*", "face": "Ir(111)", "about": "Part of a network of reactions for the thermal atomic layer deposition of Ir on itself. The slab was cut from the crystal at rev-vdW-DF2's lattice (a = 3.859 Å), and is 11.1 Å thick, with its lowest 67% of atoms held. In rev-vdW-DF2's tests of this slab with Cl, CO and an adatom, a finer k-mesh than the energies' moved an energy of adsorption by up to 0.02 eV (1.0%), a wider cell (where the site was the same) by 0.05 eV (2.3%), and more held layers by 0.06 eV (2.9%), where the percentages are of those energies' mean size.", "method": "Plane-wave PAW DFT in our DFT code. rev-vdW-DF2 made the structures and vibrations, from starts that learned potentials proposed, and r²SCAN+rVV10, optB88-vdW and RPBE are single points on those structures. optB88-vdW is close kin to rev-vdW-DF2, so their agreement shows little, and RPBE has no dispersion, so it binds large fragments too weakly. A star marks what is adsorbed. Each fragment is alone in its cell on a clean face, where a film that grows is crowded and rough. Energies are electronic, with no zero-point energy unless they say so. The slab is Ir96, with its lowest 64 atoms held, in a cell of 1.03 nm² by 30 Å, with a dipole correction. Its k-mesh is 2×2 shifted for structures and 3×3 shifted for energies, which are extrapolated from a Gaussian smearing of 0.2 eV. Each energy had a search for lower electronic states. rev-vdW-DF2's also tested for a magnet, and the other methods have spin only where it found one. Wavenumbers are with the slab held still, so by the reduced mass the stretch of a bond to one of its atoms is too low, by up to about half where that atom is much the lighter. Reactants and products are each at their lowest found, and apart, from runs that aren't among those timed here. Atoms count as bonded within 1.22 times the sum of their covalent radii plus 0.1 Å, and hollows of different stacking aren't told apart.", "search": "The learned potential PET-MAD began 32 scans, and refined the lowest, which it also tried at 24 other places. Another learned potential climbed from 32 copies of the lowest tops. DFT tried 4 of the lowest paths, and a lower one may exist. Moves between sites and conformers are taken to be faster than the step. One calculator jumped between all these structures, which is the likely cause of any warning on its trajectory's energy.", "known_errors": ["Against 15 barriers of small molecules on Ru, Rh, Ir and NiAl, derived from measurements (three are those of functionals that match molecular beams, one of them RPBE), the mean absolute error was 0.41 eV (46% of the mean size) in rev-vdW-DF2, 0.50 (55%) in r²SCAN+rVV10, 0.35 (39%) in optB88-vdW and 0.16 (18%) in RPBE. On average rev-vdW-DF2 put the 7 from the gas 0.56 eV (77%) too low, the 5 splittings on the surface 0.29 eV (31%) too low and the 3 recombinations 0.28 eV (22%) too high. In rev-vdW-DF2, 29 differences between them of over 0.2 eV (0.87 on average) were 58% off, and 86% had the right sign. So rev-vdW-DF2 missed our pass mark (0.2 eV and 25%, with differences under 50% off and 85% right in sign). RPBE met it. Trends between faces are barely tested. No measured case had a halogen, a precursor or a large ligand, or was on Mo or a silicide.", "In all 26 whole reactions that were checked against tabulated enthalpies (of metal halides, carbonyls and RuO₄), all four methods put the way from the gaseous precursor to the film too far uphill, by a mean 1.6 to 1.9 eV a molecule (47% to 57% of the mean size). Their spread doesn't show this error, and how it's shared among the steps is unknown.", "A random 162 steps were searched again on PET-MAD alone, about three times as hard and from another seed. In rev-vdW-DF2 its top was over 0.1 eV lower (about 14% of a typical barrier) in 24, and that much higher in 11. Only 10 of the lower ones were converged saddles that lead to the products, and those were at most 0.5 eV lower.", "As a test of the program alone, VASP made r²SCAN+rVV10 single points on the same structures for 1099 steps of smaller fragments without spin. Its barriers differed from our DFT code's by a mean 0.004 eV (0.6% of their mean size), and by at most 0.03."], "outcome": "On the lowest proposed path DFT couldn't converge this step's saddle, so the barrier is only an estimate, which may be too high or too low. The top is no stationary point: DFT relaxed it with its reacting coordinates held where PET-MAD's path was highest, and with springs on any other bond within the adsorbate that was about to part. ", "reaction_energy_eV": {"rev-vdW-DF2": -0.27, "r²SCAN+rVV10": -0.35, "optB88-vdW": -0.14, "RPBE": 0.31, "range": "0.66 eV, 247% of their mean size (0.21 eV without RPBE)", "signs": "differ, but only by RPBE's"}, "in_rev-vdW-DF2": {"apart": {"Ir(C2H4)F5*": "F to 1 Ir (×3)", "IrF5*": "Ir to 2 Ir; F to 1 Ir (×4)", "C2H4*": "C to 1 Ir (×2)"}, "at_the_top": {"bonds_to_the_slab_Å": {"F8–Ir(s)": [2.16], "F11–Ir(s)": [2.15], "F12–Ir(s)": [2.05]}, "own_bonds_Å": {"C2–C5": 1.33, "Ir1–F8": 2.0, "Ir1–F9": 1.88, "Ir1–F10": 1.88, "Ir1–F11": 1.99, "Ir1–F12": 2.23}, "bader_charge_e": -0.99, "bader_charges_e": {"Ir1": 1.75, "C2": -0.02, "C5": -0.06, "F8": -0.6, "F9": -0.51, "F10": -0.51, "F11": -0.6, "F12": -0.58}, "work_function_eV": {"clean": 5.75, "with_it": 6.45}, "d_band_centre_of_the_bonded_atoms_when_clean_eV": -2.13, "moment_of_the_cell_μB": 2.08, "largest_move_of_a_slab_atom_Å": 0.05, "structure_Å": "Ir1 0.00 0.00 3.48; C2 3.68 -0.50 3.74; H3 3.87 0.35 3.07; H4 4.21 -0.50 4.69; C5 2.84 -1.48 3.40; H6 2.66 -2.36 4.03; H7 2.33 -1.48 2.42; F8 -0.15 -1.53 2.19; F9 0.30 1.40 4.69; F10 -1.01 -0.98 4.72; F11 1.21 0.90 2.18; F12 -1.53 0.85 2.10; Ir(s) -0.21 -1.52 0.03; Ir(s) 1.18 0.89 0.03; Ir(s) -1.59 0.89 0.04"}}, "run_times": ["a search for a fragment's poses with the learned potential PET-MAD (108 atoms): 685 s on 16 vCPUs (AMD EPYC).", "a search for a step's saddles with the learned potential PET-MAD (108 atoms): 2,406 s on 16 vCPUs (Intel Xeon).", "rev-vdW-DF2 search for a saddle and its ends in our DFT code, with the learned potential PET-MAD choosing the steps, 2 runs (108 atoms): 1,259 to 29,569 s each on 16 vCPUs (Intel Xeon).", "rev-vdW-DF2 relaxation of a slab in our DFT code (96 atoms): 58 s on 16 vCPUs (AMD EPYC).", "rev-vdW-DF2 single point on a slab in our DFT code, with a search for lower electronic states, 2 runs (96 atoms): 37 to 456 s each on 16 vCPUs (AMD EPYC).", "r²SCAN+rVV10 single point on a slab in our DFT code, with a search for lower electronic states (96 atoms): 276 s on 16 vCPUs (AMD EPYC).", "optB88-vdW single point on a slab in our DFT code, with a search for lower electronic states (96 atoms): 70 s on 16 vCPUs (AMD EPYC).", "RPBE single point on a slab in our DFT code, with a search for lower electronic states (96 atoms): 52 s on 16 vCPUs (AMD EPYC).", "searches for saddles and their ends with a learned potential, and not DFT (108 atoms): 25 s on one shared H100.", "rev-vdW-DF2 single point on a slab in our DFT code, with a search for lower electronic states (108 atoms): 466 s on 32 vCPUs (AMD EPYC).", "r²SCAN+rVV10 single point on a slab in our DFT code, with a search for lower electronic states (108 atoms): 1,736 s on 32 vCPUs (AMD EPYC).", "optB88-vdW single point on a slab in our DFT code, with a search for lower electronic states (108 atoms): 585 s on 32 vCPUs (Intel Xeon).", "RPBE single point on a slab in our DFT code, with a search for lower electronic states (108 atoms): 218 s on 32 vCPUs (AMD EPYC).", "rev-vdW-DF2 force constants of an adsorbate by finite differences in our DFT code, 2 runs (108 atoms): 1,832 to 3,456 s each on 16 vCPUs (AMD EPYC, Intel Xeon)."]}